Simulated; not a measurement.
{"material": "amorphous SiO₂/largely crystalline HfO₂ with an oxide layer of In, at 3.6×10¹⁴ cations/cm²", "family": "thinner and thicker dipole layers between amorphous silica and largely crystalline hafnia", "design": {"dopant": "In", "codopant": null, "share": 50, "cations": 4}, "added_cations_1e14_per_cm2": {"In": 3.63}, "method": "Learned potentials made this structure. NEP89 quenched the two films, and PET-MAD relaxed them, and then, with every mass set to 25 u, melted the middle of the stack at 5000 K, held it at 3200 K for 4.5 ps, cooled it to 1400 K in 9 ps and then to 100 K, and relaxed it. r²SCAN at 500 eV (PAW, Γ point, dipole correction) then relaxed it for up to 12 steps, towards 0.12 eV/Å. Atoms tagged 0 stayed where the potentials put them, and those tagged 2 moved as one body. The undoped stacks' and crystalline oxides' values were calculated beforehand in the DFT code, with the same PAW files. A threshold shift is the vacuum step of a blank, which is the same stack with a layer of HfO₂, less this stack's. The blank's layer has as many cations as this one. What HSE06 adds to the blank is taken from a blank with eight. No cell was tested for whether bonds still join the silica to the hafnia.", "check_against_measurements": "At this dose the method failed its check. With La, Al and Y, mean shifts from the blank were 0.165 V off, where predicting no shift gives 0.166, though the three came out in the measured order. From the stack with no layer, which wasn't the check's zero, they were 0.05 V off. The measured values were interpolated or scaled from other doses, and the other elements and quantities are unchecked at this one. No measured shift was compared for In.", "limits": "There is no silicon channel, gate metal or fixed charge, and the layer was put at the interface by hand. The potentials have no explicit long-range electrostatics. PET-MAD's energies favour large dipoles more than r²SCAN's do, so it probably exaggerates differences between layers. The slab's free faces can set its gap. The melt's height is fixed by an assumed volume for each oxide, which the added thickness mostly repeats.", "note": "This is one small glass. Its step scatters from glass to glass by 0.6 to 1.2 V, depending on the layer, so only the mean of many is a prediction. A state's shares are as the DFT code divides it among the atoms, and another division would give other shares.", "zero_of_the_shifts": "The blank only adds HfO₂ to HfO₂, which should shift nothing, yet its vacuum step lies 0.21 ± 0.05 V from that of the stack with no layer, for an unknown cause. So the zero of these shifts is unsure by about that much, and those from the blank were mostly more negative than the measured ones. This layer's mean shift is negative from the blank and positive from the stack with no layer, so the calculation doesn't show which way it moves a threshold.", "threshold_shift_of_all_cells_V": {"mean": -0.152, "standard_error": 0.062, "cells": 127, "mean_from_the_stack_with_no_layer": 0.06}, "r2SCAN": {"vacuum_step_hafnia_less_silica_eV": -0.266, "slab_gap_eV": 2.99, "highest_filled_state_shares": {"O": 0.95, "Si": 0.0, "Hf": 0.05, "In": 0.0}, "lowest_empty_state_shares": {"O": 0.54, "Si": 0.42, "Hf": 0.0, "In": 0.04}, "threshold_shift_V": -1.628, "largest_force_left_eV_per_angstrom": 0.063, "dopants": {"In": {"effective_coordination_number": 4.26, "oxygen_bond_angstrom": 2.083, "share_of_its_oxygens_on_Si": 0.33, "share_of_its_oxygens_on_Hf": 0.67}}, "Si_O_Si_bridges": 41, "oxygens_on_one_Si": 13, "O_O_bonds": 0}, "structure_from_the_learned_potentials": {"cell_angstrom": [10.5, 10.5, 28.0], "elements": "O O O Si O Si O Si O O O Si Si O Si O Si O O Si O O O Si Si O O O Si Si O Si O Si O Si O Si O Si O O Si O Si O O O O Si O O O O O O O O O O Si O Si O Si O O O O O Si O O O O O Hf O Hf Hf Hf Hf O O O O Hf O O Hf O O Hf O O Hf O O Hf O O O Hf O O O O Hf O Hf Hf O O O Hf O Hf O Hf O Hf O O Hf O O O O O O O O O O Hf Hf O Hf O Hf O O Hf O O In O O O O In In In O", "tags": "0001011001011100000101101101110001101010100110110100101011000011010100011111211122112121222222122211211121212212221112121112222121121121221221121111111111", "positions_angstrom": [[5.747, 2.725, 7.769], [1.735, 3.892, 5.8], [0.318, 4.396, 7.947], [6.256, 3.082, 9.249], [6.294, 5.914, 7.629], [4.783, 5.081, 11.005], [3.09, 1.946, 10.987], [0.259, 4.372, 6.319], [9.318, 0.576, 5.539], [9.991, 4.586, 14.602], [5.131, 6.697, 5.533], [9.573, 10.003, 11.029], [1.079, 5.08, 9.136], [7.446, 2.879, 17.042], [8.843, 1.992, 6.199], [10.344, 5.91, 5.916], [7.461, 5.685, 8.731], [9.013, 8.357, 6.178], [1.593, 8.544, 7.903], [6.597, 9.039, 11.333], [6.5, 4.325, 5.578], [5.533, 8.832, 10.096], [9.695, 10.313, 12.588], [5.953, 2.95, 6.18], [1.358, 8.25, 9.477], [6.773, 7.749, 12.276], [3.918, 0.04, 8.765], [1.84, 4.078, 10.02], [9.353, 5.971, 14.053], [4.3, 7.924, 9.522], [9.634, 3.344, 5.709], [9.035, 6.769, 6.38], [1.346, 0.962, 8.571], [2.497, 3.344, 11.385], [2.644, 4.158, 14.981], [6.416, 5.857, 6.0], [0.21, 8.939, 10.378], [2.049, 9.017, 6.42], [6.461, 1.784, 10.137], [10.226, 0.905, 8.602], [7.448, 6.421, 10.17], [4.352, 7.884, 7.872], [3.193, 3.701, 6.528], [0.99, 6.596, 9.467], [7.286, 6.274, 11.804], [0.735, 9.336, 5.563], [2.839, 8.387, 10.121], [4.448, 6.45, 10.201], [9.304, 1.963, 7.768], [5.629, 0.426, 13.723], [8.743, 6.346, 7.953], [9.842, 10.011, 7.875], [1.302, 3.279, 12.422], [4.4, 3.028, 5.615], [8.039, 9.464, 10.757], [3.531, 5.275, 7.009], [5.052, 3.996, 9.856], [3.569, 4.489, 11.903], [7.236, 1.981, 5.864], [2.794, 10.474, 6.528], [9.833, 9.723, 6.275], [7.792, 6.409, 5.425], [0.418, 8.123, 15.1], [5.012, 1.852, 13.318], [3.943, 6.858, 6.636], [9.765, 0.856, 10.14], [7.516, 4.09, 9.048], [8.619, 5.821, 12.572], [2.828, 7.73, 5.822], [3.059, 2.506, 7.65], [2.815, 0.906, 7.88], [5.72, 10.193, 12.159], [0.08, 7.04, 13.938], [4.29, 2.779, 16.747], [3.835, 0.087, 17.364], [9.379, 7.705, 18.798], [0.492, 5.564, 22.144], [2.077, 8.268, 18.948], [5.986, 4.339, 17.237], [0.373, 8.995, 18.183], [2.243, 8.228, 21.04], [7.491, 5.565, 22.144], [9.366, 2.772, 18.931], [9.343, 5.129, 17.318], [7.493, 6.817, 20.561], [9.26, 1.319, 16.714], [9.241, 8.228, 21.043], [5.732, 3.015, 18.966], [7.49, 4.093, 20.757], [5.738, 2.977, 21.047], [0.491, 9.343, 20.757], [9.24, 4.417, 22.572], [7.493, 0.312, 22.15], [7.489, 1.566, 20.569], [9.784, 9.267, 15.228], [0.492, 0.311, 22.151], [5.746, 9.665, 22.572], [2.241, 4.414, 22.574], [0.447, 1.608, 18.226], [2.314, 2.495, 18.79], [7.494, 9.346, 20.753], [5.36, 8.161, 18.888], [8.271, 7.096, 17.007], [4.719, 10.128, 14.797], [5.736, 1.609, 22.523], [3.9, 8.13, 16.711], [2.24, 6.857, 22.512], [1.126, 2.973, 14.342], [5.741, 6.86, 22.514], [3.99, 5.564, 22.143], [2.823, 10.216, 15.64], [3.988, 4.091, 20.754], [9.239, 9.663, 22.575], [9.243, 1.607, 22.523], [9.076, 0.369, 14.431], [1.843, 8.759, 14.786], [5.503, 9.257, 17.257], [2.239, 1.604, 22.525], [9.21, 3.405, 16.217], [5.739, 4.419, 22.569], [4.301, 1.669, 18.432], [6.07, 4.4, 15.275], [0.696, 3.053, 16.678], [2.239, 2.974, 21.049], [0.491, 6.816, 20.559], [3.992, 6.817, 20.559], [2.244, 9.662, 22.57], [1.976, 5.611, 18.379], [9.244, 6.858, 22.516], [2.141, 1.317, 14.713], [6.836, 6.037, 17.673], [0.491, 1.564, 20.567], [4.257, 5.314, 17.55], [8.295, 6.539, 15.104], [9.239, 2.976, 21.048], [3.669, 7.024, 18.337], [3.988, 1.565, 20.567], [5.744, 8.228, 21.04], [7.331, 8.813, 16.733], [3.994, 0.312, 22.15], [3.996, 9.344, 20.756], [9.601, 0.032, 18.783], [7.921, 1.34, 18.356], [0.491, 4.091, 20.757], [0.29, 7.58, 16.662], [4.526, 3.351, 14.591], [7.144, 0.434, 14.251], [6.045, 5.247, 12.006], [9.732, 2.213, 14.427], [6.11, 0.468, 18.28], [4.691, 0.84, 10.5], [2.575, 4.099, 17.117], [0.037, 5.76, 18.789], [1.265, 0.016, 17.193]]}, "structure_after_r2SCAN": {"cell_angstrom": [10.5, 10.5, 28.0], "elements": "O O O Si O Si O Si O O O Si Si O Si O Si O O Si O O O Si Si O O O Si Si O Si O Si O Si O Si O Si O O Si O Si O O O O Si O O O O O O O O O O Si O Si O Si O O O O O Si O O O O O Hf O Hf Hf Hf Hf O O O O Hf O O Hf O O Hf O O Hf O O Hf O O O Hf O O O O Hf O Hf Hf O O O Hf O Hf O Hf O Hf O O Hf O O O O O O O O O O Hf Hf O Hf O Hf O O Hf O O In O O O O In In In O", "tags": "0001011001011100000101101101110001101010100110110100101011000011010100011111211122112121222222122211211121212212221112121112222121121121221221121111111111", "positions_angstrom": [[5.747, 2.725, 7.769], [1.735, 3.892, 5.8], [0.318, 4.396, 7.947], [6.266, 3.071, 9.25], [6.294, 5.914, 7.629], [4.748, 5.046, 11.001], [3.032, 1.922, 10.806], [0.259, 4.372, 6.319], [9.318, 0.576, 5.539], [9.965, 4.435, 14.41], [5.131, 6.697, 5.533], [9.537, 10.005, 10.994], [1.061, 5.124, 9.124], [7.399, 2.688, 16.733], [8.843, 1.992, 6.199], [10.344, 5.91, 5.916], [7.461, 5.685, 8.731], [9.013, 8.357, 6.178], [1.593, 8.544, 7.903], [6.63, 8.968, 11.247], [6.5, 4.325, 5.578], [5.556, 8.698, 10.046], [9.597, 10.277, 12.544], [5.953, 2.95, 6.18], [1.346, 8.27, 9.479], [6.862, 7.734, 12.258], [3.918, 0.04, 8.765], [1.967, 4.194, 9.94], [9.364, 5.82, 13.848], [4.27, 7.87, 9.521], [9.634, 3.344, 5.709], [9.035, 6.769, 6.38], [1.346, 0.962, 8.571], [2.475, 3.312, 11.265], [2.544, 4.023, 14.738], [6.416, 5.857, 6.0], [0.205, 8.972, 10.358], [2.049, 9.017, 6.42], [6.472, 1.765, 10.117], [10.226, 0.905, 8.602], [7.387, 6.439, 10.137], [4.352, 7.884, 7.872], [3.193, 3.701, 6.528], [0.923, 6.634, 9.436], [7.274, 6.24, 11.766], [0.735, 9.336, 5.563], [2.83, 8.383, 10.114], [4.334, 6.384, 10.191], [9.304, 1.963, 7.768], [5.572, 0.338, 13.586], [8.743, 6.346, 7.953], [9.842, 10.011, 7.875], [1.207, 3.224, 12.202], [4.4, 3.028, 5.615], [8.034, 9.433, 10.625], [3.531, 5.275, 7.009], [5.063, 3.983, 9.847], [3.595, 4.351, 11.92], [7.236, 1.981, 5.864], [2.794, 10.474, 6.528], [9.833, 9.723, 6.275], [7.792, 6.409, 5.425], [0.409, 7.961, 14.857], [4.893, 1.707, 13.077], [3.943, 6.858, 6.636], [9.748, 0.872, 10.128], [7.516, 4.09, 9.048], [8.642, 5.671, 12.364], [2.828, 7.73, 5.822], [3.059, 2.506, 7.65], [2.815, 0.906, 7.88], [5.73, 10.104, 12.05], [0.103, 6.858, 13.707], [4.246, 2.577, 16.44], [3.754, -0.124, 17.135], [9.324, 7.553, 18.517], [0.462, 5.375, 21.846], [2.062, 8.093, 18.654], [5.954, 4.164, 16.954], [0.338, 8.822, 17.947], [2.214, 8.04, 20.741], [7.461, 5.376, 21.846], [9.322, 2.605, 18.605], [9.265, 4.989, 17.055], [7.463, 6.628, 20.262], [9.197, 1.095, 16.435], [9.212, 8.039, 20.744], [5.729, 2.807, 18.664], [7.46, 3.904, 20.458], [5.709, 2.788, 20.748], [0.461, 9.154, 20.458], [9.21, 4.228, 22.273], [7.463, 0.123, 21.852], [7.46, 1.377, 20.27], [9.753, 9.072, 14.958], [0.462, 0.122, 21.852], [5.716, 9.476, 22.273], [2.212, 4.226, 22.276], [0.406, 1.429, 17.991], [2.274, 2.315, 18.514], [7.464, 9.157, 20.455], [5.336, 7.993, 18.583], [8.207, 6.959, 16.746], [4.663, 9.992, 14.614], [5.707, 1.42, 22.224], [3.889, 7.897, 16.407], [2.21, 6.668, 22.214], [1.044, 2.805, 14.109], [5.712, 6.671, 22.216], [3.96, 5.376, 21.844], [2.742, 10.08, 15.405], [3.958, 3.902, 20.456], [9.21, 9.474, 22.276], [9.213, 1.418, 22.224], [8.965, 0.257, 14.441], [1.833, 8.598, 14.535], [5.445, 9.077, 16.946], [2.209, 1.416, 22.227], [9.176, 3.252, 15.999], [5.709, 4.23, 22.27], [4.276, 1.481, 18.139], [5.983, 4.299, 14.996], [0.653, 2.853, 16.429], [2.21, 2.785, 20.751], [0.461, 6.627, 20.261], [3.962, 6.628, 20.26], [2.214, 9.474, 22.271], [1.928, 5.456, 18.058], [9.214, 6.669, 22.218], [2.074, 1.153, 14.436], [6.767, 5.888, 17.361], [0.461, 1.376, 20.269], [4.224, 5.08, 17.359], [8.268, 6.408, 14.842], [9.21, 2.788, 20.75], [3.65, 6.839, 18.052], [3.959, 1.377, 20.269], [5.714, 8.04, 20.742], [7.301, 8.689, 16.433], [3.964, 0.123, 21.851], [3.966, 9.156, 20.457], [9.546, -0.132, 18.527], [7.847, 1.156, 18.096], [0.462, 3.902, 20.459], [0.273, 7.418, 16.415], [4.429, 3.293, 14.288], [7.046, 0.434, 14.177], [6.001, 5.267, 11.992], [9.66, 2.085, 14.208], [6.052, 0.291, 17.964], [4.693, 0.846, 10.517], [2.538, 3.898, 16.87], [0.003, 5.61, 18.488], [1.203, -0.158, 16.935]]}, "run_times": ["melt and quench of 2 cells with the learned potential PET-MAD, 64 runs (154 atoms): 1,990 to 5,156 s each on 4 vCPUs (AMD EPYC, Intel Xeon).", "r²SCAN relaxation, 127 runs (154 atoms): 94 to 569 s each on 16 vCPUs (AMD EPYC, Intel Xeon).", "HSE06 single point, 4 runs (154 atoms): 332 to 412 s each on 16 vCPUs (AMD EPYC)."]}